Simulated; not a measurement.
{"formula": "La2GeN", "space_group": "Cmcm", "property": "plasma frequency and Fermi velocity", "method": {"name": "r²SCAN", "program": "The DFT code and BoltzTraP2 26.3.1", "known_error": "In our tests on 28 metals, its plasma frequencies missed the measured ones by 13% in the median and were mostly too high, most of all in the magnets Fe and FeSn, at 1.7 and 2.6 times the measured."}, "notes": ["BoltzTraP2 interpolated the bands from 212 irreducible k-points. The sums over the Fermi surface are at 300 K, without spin–orbit coupling. The plasma frequency is Drude's, unscreened. All electrons are taken to have one mean free path λ, which isn't calculated. Correlations that make electrons heavier are left out."], "structure": {"cell": {"a": 4.206, "b": 21.875, "c": 3.976}, "sites": [["La", "4c", 0, 0.0835, 0.25], ["La", "4c", 0, 0.3029, 0.25], ["Ge", "4c", 0, 0.4631, 0.25], ["N", "4c", 0, 0.1955, 0.25]], "relaxed_in": "r²SCAN", "starting_structure": "a calculated one from the Alexandria database"}, "values": {"plasma_frequency_eV": 2.14, "rms_fermi_velocity_1e5_m_per_s": 2.89, "resistivity_times_mean_free_path_1e-16_ohm_m2": 34.4, "lowest_plasma_frequency_eV": 1.41, "highest_plasma_frequency_eV": 2.64, "resistivity_times_mean_free_path_along_best_axis_1e-16_ohm_m2": 20.5, "resistivity_times_mean_free_path_along_worst_axis_1e-16_ohm_m2": 83.8}, "ground_state": {"method": "r²SCAN", "program": "dft", "energy_above_hull_meV_per_atom": 101, "magnetic_order": "none"}, "notes_on_the_results": {"notes": ["The plasma frequency is 2.64 eV along c, 2.17 along a and 1.41 along b, with a root mean square of 2.14. On their own k-mesh, these sums have 0.48 states per eV and atom at the Fermi level.", "The resistivity times λ is 20.5 × 10⁻¹⁶ Ω m² along c, 37.9 along a and 83.8 along b, with a harmonic mean of 34.4."]}, "run_times": {"this_property": ["r²SCAN single point with band energies (8 atoms, 240 k-points, bands at 96 k-points): 37 s on 4 vCPUs (Intel Xeon).", "r²SCAN single point with band energies, 2 runs (8 atoms, 240 k-points): 12 s (bands at 212 k-points) and 21 s (bands at 320 k-points) on 16 vCPUs (Intel Xeon).", "BoltzTraP2, band interpolation and Boltzmann transport, 2 runs (8 atoms): 4 s (3 bands, 96 irreducible k-points) and 4 s (4 bands, 212 irreducible k-points) on 4 vCPUs (AMD EPYC).", "Together these used 12 vCPU-minutes."]}}